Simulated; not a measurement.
{"formula": "C15H15FN4O2S2", "space_group": "P-1", "property": "electric field gradients and quadrupole couplings", "method": {"name": "r²SCAN+rVV10", "program": "dft", "known_error": "In our tests on 74 crystals, 83 quadrupole couplings of various elements lay typically 10% from the measured ones, and within 25% four times in five, though small ones can be far off."}, "notes": ["The gradients are for atoms at rest. Vzz is the tensor's principal value of largest size. A coupling is the size of eQVzz/h, for the isotope's tabulated quadrupole moment Q (Stone, IAEA, INDC(NDS)-0833, 2021). A site's number counts its element's sites in the structure's order.", "Our tests had no ²H, and no ¹⁴N in a molecule. Where water or a CH₃, NH₃ or NH₄ group turns, a measured coupling is an average, and can be far smaller.", "The remaining notes are on the crystal's structure and ground state.", "In a crystal of molecules, the gap in r²SCAN+rVV10 was typically 35 to 45% narrower than by G₀W₀ in our tests."], "caution": "Some of these results are doubtful; see the notes after them.", "values": {"sites": {"C1": {"Vzz_1e21_V_per_m2": 2.02, "asymmetry": 0.83}, "C2": {"Vzz_1e21_V_per_m2": 2.36, "asymmetry": 0.23}, "C3": {"Vzz_1e21_V_per_m2": 3.52, "asymmetry": 0.28}, "C4": {"Vzz_1e21_V_per_m2": -4.7, "asymmetry": 0.55}, "C5": {"Vzz_1e21_V_per_m2": 3.14, "asymmetry": 0.07}, "C6": {"Vzz_1e21_V_per_m2": 2.48, "asymmetry": 0.24}, "C7": {"Vzz_1e21_V_per_m2": 3.52, "asymmetry": 0.21}, "C8": {"Vzz_1e21_V_per_m2": 3.47, "asymmetry": 0.33}, "C9": {"Vzz_1e21_V_per_m2": 1.77, "asymmetry": 0.65}, "C10": {"Vzz_1e21_V_per_m2": -1.97, "asymmetry": 0.61}, "C11": {"Vzz_1e21_V_per_m2": 3.66, "asymmetry": 0.15}, "C12": {"Vzz_1e21_V_per_m2": 4.35, "asymmetry": 0.27}, "C13": {"Vzz_1e21_V_per_m2": -3.17, "asymmetry": 0.8}, "C14": {"Vzz_1e21_V_per_m2": 3.73, "asymmetry": 0.41}, "C15": {"Vzz_1e21_V_per_m2": -2.21, "asymmetry": 0.21}, "H1": {"Vzz_1e21_V_per_m2": 2.74, "asymmetry": 0.04, "isotope": "2H", "quadrupole_coupling_size_MHz": 0.189, "highest_NQR_line_MHz": 0.144}, "H2": {"Vzz_1e21_V_per_m2": 2.89, "asymmetry": 0.08, "isotope": "2H", "quadrupole_coupling_size_MHz": 0.2, "highest_NQR_line_MHz": 0.154}, "H3": {"Vzz_1e21_V_per_m2": 2.83, "asymmetry": 0.09, "isotope": "2H", "quadrupole_coupling_size_MHz": 0.196, "highest_NQR_line_MHz": 0.151}, "H4": {"Vzz_1e21_V_per_m2": 2.59, "asymmetry": 0.07, "isotope": "2H", "quadrupole_coupling_size_MHz": 0.179, "highest_NQR_line_MHz": 0.137}, "H5": {"Vzz_1e21_V_per_m2": 2.81, "asymmetry": 0.08, "isotope": "2H", "quadrupole_coupling_size_MHz": 0.194, "highest_NQR_line_MHz": 0.149}, "H6": {"Vzz_1e21_V_per_m2": 2.69, "asymmetry": 0.08, "isotope": "2H", "quadrupole_coupling_size_MHz": 0.186, "highest_NQR_line_MHz": 0.143}, "H7": {"Vzz_1e21_V_per_m2": 2.59, "asymmetry": 0.08, "isotope": "2H", "quadrupole_coupling_size_MHz": 0.179, "highest_NQR_line_MHz": 0.138}, "H8": {"Vzz_1e21_V_per_m2": 2.85, "asymmetry": 0.06, "isotope": "2H", "quadrupole_coupling_size_MHz": 0.197, "highest_NQR_line_MHz": 0.151}, "H9": {"Vzz_1e21_V_per_m2": 2.6, "asymmetry": 0.05, "isotope": "2H", "quadrupole_coupling_size_MHz": 0.18, "highest_NQR_line_MHz": 0.137}, "H10": {"Vzz_1e21_V_per_m2": 2.72, "asymmetry": 0.06, "isotope": "2H", "quadrupole_coupling_size_MHz": 0.188, "highest_NQR_line_MHz": 0.144}, "H11": {"Vzz_1e21_V_per_m2": 2.81, "asymmetry": 0.05, "isotope": "2H", "quadrupole_coupling_size_MHz": 0.194, "highest_NQR_line_MHz": 0.148}, "H12": {"Vzz_1e21_V_per_m2": 2.46, "asymmetry": 0.08, "isotope": "2H", "quadrupole_coupling_size_MHz": 0.17, "highest_NQR_line_MHz": 0.131}, "H13": {"Vzz_1e21_V_per_m2": 2.93, "asymmetry": 0.09, "isotope": "2H", "quadrupole_coupling_size_MHz": 0.202, "highest_NQR_line_MHz": 0.156}, "H14": {"Vzz_1e21_V_per_m2": 2.62, "asymmetry": 0.04, "isotope": "2H", "quadrupole_coupling_size_MHz": 0.181, "highest_NQR_line_MHz": 0.138}, "H15": {"Vzz_1e21_V_per_m2": 2.69, "asymmetry": 0.07, "isotope": "2H", "quadrupole_coupling_size_MHz": 0.186, "highest_NQR_line_MHz": 0.143}, "O1": {"Vzz_1e21_V_per_m2": -17.4, "asymmetry": 0.31, "isotope": "17O", "quadrupole_coupling_size_MHz": 10.8, "highest_NQR_line_MHz": 3.17}, "O2": {"Vzz_1e21_V_per_m2": -18.7, "asymmetry": 0.86, "isotope": "17O", "quadrupole_coupling_size_MHz": 11.6, "highest_NQR_line_MHz": 3.14}, "N1": {"Vzz_1e21_V_per_m2": -6.95, "asymmetry": 0.2, "Vzz_axis": "at 87° to its shortest bond (to C)", "isotope": "14N", "quadrupole_coupling_size_MHz": 3.44, "highest_NQR_line_MHz": 2.75}, "N2": {"Vzz_1e21_V_per_m2": -9.11, "asymmetry": 0.79, "Vzz_axis": "along b", "isotope": "14N", "quadrupole_coupling_size_MHz": 4.5, "highest_NQR_line_MHz": 4.26}, "N3": {"Vzz_1e21_V_per_m2": -7.99, "asymmetry": 0.04, "Vzz_axis": "at 51° to its shortest bond (to C)", "isotope": "14N", "quadrupole_coupling_size_MHz": 3.95, "highest_NQR_line_MHz": 3.0}, "N4": {"Vzz_1e21_V_per_m2": -6.73, "asymmetry": 0.46, "Vzz_axis": "at 85° to its shortest bond (to C)", "isotope": "14N", "quadrupole_coupling_size_MHz": 3.33, "highest_NQR_line_MHz": 2.87}, "S1": {"Vzz_1e21_V_per_m2": -22.8, "asymmetry": 0.79, "isotope": "33S", "quadrupole_coupling_size_MHz": 38.3, "highest_NQR_line_MHz": 21.0}, "S2": {"Vzz_1e21_V_per_m2": 19.6, "asymmetry": 0.8, "isotope": "33S", "quadrupole_coupling_size_MHz": 32.8, "highest_NQR_line_MHz": 18.1}, "F": {"Vzz_1e21_V_per_m2": 27.1, "asymmetry": 0.26}}}, "structure": {"cell": {"a": 7.344, "b": 7.65, "c": 15.44, "alpha": 79.59, "beta": 84.56, "gamma": 68}, "sites": [["C", "2i", 0.0359, 0.2681, 0.3418], ["C", "2i", 0.1574, 0.7008, 0.0517], ["C", "2i", 0.1848, 0.6269, 0.533], ["C", "2i", 0.2163, 0.7138, 0.9635], ["C", "2i", 0.1827, 0.5215, 0.0987], ["C", "2i", 0.2935, 0.5572, 0.9199], ["C", "2i", 0.2693, 0.801, 0.6304], ["C", "2i", 0.2609, 0.7392, 0.4568], ["C", "2i", 0.2606, 0.3597, 0.0569], ["C", "2i", 0.2806, 0.2526, 0.723], ["C", "2i", 0.3129, 0.3797, 0.967], ["C", "2i", 0.296, 0.1654, 0.1037], ["C", "2i", 0.3029, 0.1327, 0.2053], ["C", "2i", 0.3364, 0.9082, 0.5496], ["C", "2i", 0.4433, 0.7724, 0.2387], ["H", "2i", 0.0606, 0.6012, 0.5126], ["H", "2i", 0.0947, 0.829, 0.0814], ["H", "2i", 0.1313, 0.3144, 0.7005], ["H", "2i", 0.1395, 0.8675, 0.4286], ["H", "2i", 0.1381, 0.5087, 0.1679], ["H", "2i", 0.2117, 0.895, 0.6796], ["H", "2i", 0.2154, 0.0399, 0.524], ["H", "2i", 0.3352, 0.5751, 0.8507], ["H", "2i", 0.3006, 0.4892, 0.5546], ["H", "2i", 0.3249, 0.6496, 0.4061], ["H", "2i", 0.3741, 0.2528, 0.936], ["H", "2i", 0.3421, 0.2381, 0.2307], ["H", "2i", 0.3171, 0.7477, 0.2215], ["H", "2i", 0.3929, 0.6768, 0.6587], ["H", "2i", 0.4546, 0.9465, 0.5677], ["O", "2i", 0.324, 0.0294, 0.067], ["O", "2i", 0.4107, 0.793, 0.4822], ["N", "2i", 0.1218, 0.7322, 0.6077], ["N", "2i", 0.3752, 0.0662, 0.7393], ["N", "2i", 0.3861, 0.3587, 0.7351], ["N", "2i", 0.4461, 0.9478, 0.237], ["S", "2i", 0.0575, 0.1571, 0.2459], ["S", "2i", 0.1947, 0.3638, 0.3617], ["F", "2i", 0.1975, 0.886, 0.9178]], "relaxed_in": "r²SCAN+rVV10", "starting_structure": "a measured one from the Crystallography Open Database"}, "ground_state": {"method": "r²SCAN+rVV10", "program": "dft", "energy_above_hull_meV_per_atom": 295, "magnetic_order": "none"}, "notes_on_the_results": {"notes": ["By Löwdin's projections, N1's p orbital along the axis of Vzz holds 1.50 electrons, and the two across it 1.18 each on average; N2's p orbital along the axis of Vzz holds 1.54 electrons, and the two across it 1.11 each on average; N3's p orbital along the axis of Vzz holds 1.59 electrons, and the two across it 1.17 each on average. These counts move charge from anions to cations, so they compare only between sites with like neighbours, and to about 0.03 electron. In our tests such counts followed large changes of a gradient, but not always those of about 10%.", "Where the asymmetry is near 1, Vzz's sign and axis say little.", "The remaining notes are on the crystal's structure and ground state.", "Its volume ends 7% smaller than in the measured structure from which it began. The calculation leaves out thermal and zero-point expansion."]}, "run_times": {"this_property": ["r²SCAN+rVV10 single point with electric field gradients (78 atoms, 60 k-points): 47 s on 16 vCPUs (Intel Xeon).", "r²SCAN+rVV10 single point (78 atoms, 60 k-points): 80 s on 16 vCPUs (Intel Xeon).", "Together these used 34 vCPU-minutes."]}}